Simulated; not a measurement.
{"formula": "Na2UO2Se2", "space_group": "C2/m", "property": "lattice thermal conductivity", "of": {"temperature_K": 600}, "method": {"name": "the phonons' Boltzmann equation with three-phonon, four-phonon and isotope scattering, and wave-like tunnelling between branches, on forces from r²SCAN", "program": "The DFT code, phono3py 4.13 and FourPhonon 1.3, with our own scripts for the force constants", "known_error": "In our tests near 300 K, some in PBEsol, crystals that were too anharmonic for this method or had imaginary modes came out at 0.3 to 4 times the measured value."}, "notes": ["The crystal is taken as perfectly ordered, and any mixing of its elements on one kind of site, as in a solid solution, would usually lower the conductivity, and greatly if their masses differ widely.", "Wavevectors q are in the reciprocal axes of the conventional cell.", "The vibrations are calculated without spin–orbit coupling, which can shift them with such heavy atoms.", "The remaining notes are on the crystal's structure and ground state.", "The gap in r²SCAN is typically 20 to 30% too narrow, by our tests.", "With spin–orbit coupling a gap in r²SCAN is usually too narrow, so it needn't be nearer the real one than the gap without."], "caution": "Some of these results are doubtful; see the notes after them.", "values": {"conductivity_W_per_m_K": null}, "structure": {"cell": {"a": 11.919, "b": 4.132, "c": 7.035, "beta": 122.43}, "sites": [["Na", "4i", 0.1955, 0, 0.7366], ["U", "2a", 0, 0, 0], ["O", "4i", 0.1715, 0, 0.0645], ["Se", "4i", 0.4368, 0, 0.6856]], "relaxed_in": "r²SCAN", "starting_structure": "a calculated one from the Alexandria database"}, "ground_state": {"method": "r²SCAN", "program": "dft", "energy_above_hull_meV_per_atom": 32, "magnetic_order": "none"}, "notes_on_the_results": {"notes": ["The conductivity isn't settled, since at 600 K the calculated widths of its phonons are on average 26.2% of their frequencies, counting none as over 100%, and we trust this perturbation theory only up to 8%. Without four-phonon scattering, whose calculated rates are unsure once they are so high, the mean width would be 12.7%. The fitted force constants give no imaginary phonon.", "The solution itself came to 0.67 W/(m K), as a mean over directions. That and the figures below may be far off, and count as no values. In our tests, crystals that were too anharmonic mostly came out at 0.4 to 0.9 times their measured conductivities, but CuI at 4 times. The force constants were fitted to the forces in 206 randomly displaced supercells, with Born charges found by perturbation theory with r²SCAN.", "By direction, the solution came to 0.64 W/(m K) along a, 0.95 along b and 0.54 along c, and its principal values are 0.42, 0.66 and 0.95. The lowest lies 14° from the normal to a and b.", "The heat capacity is 1.92 MJ/(m³ K). In displacements as large as classical thermal motion's, the cubic forces are 26% of the harmonic ones. The strongest bonds set that figure, which says little of a loosely held atom. Over all the modes, most of which carry little heat, the phonons' widths are on average 26.2% of their frequencies, and would be 12.7% without four-phonon scattering. Four-phonon collisions make 36% of the scattering of those that carry the heat.", "Half of the heat is carried by phonons below 36 cm⁻¹, and nine tenths below 703, in a spectrum that reaches 832 and whose widest gap runs from 290 to 691. Half is carried by free paths of over 4.0 nm, in modes that hold 1.6% of the heat capacity. Half is carried by phonons that are faster than 1.9 km/s, and half by those that live longer than 2.0 ps. These medians follow whichever modes still carry the heat, so more scattering can raise them. Those figures are of the mean over directions. In the worst one, half of the heat is carried by modes that hold 0.54% of the heat capacity, and the carriers' velocities have a median component that way of 1.1 km/s, and their lifetimes a median of 3.0 ps. In the best, those are 1.2%, 1.8 km/s and 1.7 ps.", "By frequency, in steps of 100 cm⁻¹ from zero, the shares of the heat are 84, 5, 1, 0, 0, 0, 0 and 8%, with 2% above 800. By branch, counted from the lowest at each wavevector, the first 6 carry 18, 29, 32, 4, 1 and 0%, and the other 15 together 16%.", "These are the 8 modes with the largest shares of the heat on this mesh of 1,530 wavevectors, each with its number of equivalent wavevectors, its frequency, speed and lifetime, and their joint share: branch 3 at q = (0, 1/17, 0), ×2, 18 cm⁻¹, 3.7 km/s, 15 ps, 2.4%; branch 3 at q = (1/5, 1/17, −1/9), ×4, 22 cm⁻¹, 2.9 km/s, 11 ps, 2.3%; branch 3 at q = (1/5, 0, −1/9), ×2, 21 cm⁻¹, 3.3 km/s, 13 ps, 2.2%; branch 3 at q = (1/5, 0, 0), ×2, 18 cm⁻¹, 2.6 km/s, 16 ps, 1.7%; branch 2 at q = (1/5, 1/17, −1/9), ×4, 17 cm⁻¹, 2.7 km/s, 8.9 ps, 1.6%; branch 2 at q = (1/5, 1/17, 0), ×4, 16 cm⁻¹, 1.9 km/s, 15 ps, 1.4%; branch 2 at q = (0, 0, 1/9), ×2, 10 cm⁻¹, 1.7 km/s, 27 ps, 1.2%; branch 2 at q = (1/5, 2/17, −1/9), ×4, 20 cm⁻¹, 2.9 km/s, 6.8 ps, 1.1%. The modes nearest Γ also stand for the longer waves that the mesh misses, so their shares, and those of the lowest frequencies, depend on the mesh. The four-phonon rates are sampled at random, so the lifetime and share of a mode that is scattered mostly that way can be far off.", "It would be 58% higher without four-phonon scattering, the same with one isotope of each element, and 2% lower by relaxation times, which treat every collision as resisting the flow. Tunnelling between modes gives 29% of it, or 0.19 W/(m K), which is left out of the shares of the heat above. Our own correction for the longest sound waves, which phono3py's mesh samples poorly, gives 6% of the conductivity. In grains of 100 nm, whose walls scatter every phonon, it is 0.63 W/(m K), or 94% as much. That includes 0.19 W/(m K) of tunnelling, which was calculated again with the walls' scattering added to the modes' widths. Of the heat in those grains, tunnelling aside, half is carried below 37 cm⁻¹ and nine tenths below 711, and the lowest three branches carry 77%. With tunnelling, the conductivity within such a grain is 0.59 W/(m K) along a, 0.90 along b and 0.50 along c. Tunnelling isn't calculated again for the mean values without four-phonon scattering and with one isotope of each element, but is held at 0.19 W/(m K).", "By the fitted force constants, the lowest optical mode at Γ is 70 cm⁻¹, moving the atoms mostly along a, with 91% of its kinetic energy on Se; and the lowest mode of the waves that double the cell, at q = (1, 0, 1/2), is 11 cm⁻¹, moving the atoms mostly along b, with 50% of its kinetic energy on U and 37% on Se. Under 40 cm⁻¹ the fit can be off by tens of cm⁻¹, and can hide a weak instability. A mode can be low because its atoms are heavy, so these shares needn't show which atom is held most loosely.", "At 600 K its phonons are strongly damped. Heat then also shifts their frequencies, which is left out, and can change the value by a third or more.", "In its harmonic spectrum, by frozen waves, a mode at Γ or on the zone's boundary is too soft, beside the calculation's noise, to be sure of its frequency or that it's real."]}, "run_times": {"this_property": ["Drawing of randomly displaced supercells: 1 s on 4 vCPUs (AMD EPYC).", "r²SCAN single point, 174 runs: from 19 s (21 atoms, 12 k-points) to 70 s (35 atoms, 9 k-points) on 4 vCPUs (Intel Xeon), summing to 1.8 h.", "r²SCAN single point, 36 runs: from 6 s (28 atoms, 18 k-points) to 46 s (35 atoms, 32 k-points) on 16 vCPUs, summing to 10 min.", "r²SCAN DFPT permittivity and Born charges with their ground state (7 atoms, 192 k-points, 256-point k-mesh for the field's response in a reduced basis, 8×8×8 k-mesh for the sum of the electric susceptibility): 93 s on 16 vCPUs (AMD EPYC).", "phono3py and FourPhonon, phonon Boltzmann transport with three-phonon scattering and randomly sampled four-phonon processes, after a fit of force constants to given forces (7 atoms, 1,530 three-phonon q-points): 5.8 min on 16 vCPUs (AMD EPYC).", "Together these used 12 vCPU-hours."]}}